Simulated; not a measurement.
{"formula": "MgGeF6·6H2O", "space_group": "P2_1/c", "property": "effective masses", "method": {"name": "r²SCAN+rVV10 without spin–orbit coupling or phonons, as the bare bands' conductivity masses, averaged over each edge's carriers at 300 K", "program": "The DFT code and BoltzTraP2 26.3.1"}, "notes": ["A carrier's mass is the harmonic mean over directions.", "The distance to the next band is the least at one k-point, among the states within 0.1 eV of the edge.", "A density-of-states mass gives the effective density of states at 300 K, and can lie under the conductivity mass where a band isn't parabolic.", "The remaining notes are on the crystal's structure and ground state.", "In a crystal of molecules, the gap in r²SCAN+rVV10 was typically 35 to 45% narrower than by G₀W₀ in our tests."], "caution": "Some of these results are doubtful; see the notes after them.", "values": {"electron_mass_mₑ": 0.64, "electron_masses_by_direction_mₑ": {"at 9° from [101]": 0.62, "along b": 0.65, "at 22° from a": 0.67}, "electron_density_of_states_mass_mₑ": 0.63, "effective_density_of_conduction_states_at_300_K_per_cm3": 1.3e+19, "conduction_bottom_at": "Γ", "distance_to_the_next_conduction_band_eV": 1.08, "hole_mass_mₑ": 19, "hole_masses_by_direction_mₑ": {"at 9° from c": 8.7, "along b": 41, "at 9° from the normal to the bc plane": 48}, "hole_density_of_states_mass_mₑ": 14, "effective_density_of_valence_states_at_300_K_per_cm3": 1.4e+21, "valence_top_at": "Γ", "distance_to_the_next_valence_band_eV": 0.0}, "structure": {"cell": {"a": 6.423, "b": 9.378, "c": 8.455, "beta": 98.89}, "sites": [["Mg", "2a", 0, 0, 0], ["Ge", "2d", 0.5, 0, 0.5], ["O", "4e", 0.0565, 0.0483, 0.7756], ["O", "4e", 0.164, 0.1769, 0.0908], ["O", "4e", 0.2765, 0.6158, 0.5329], ["H", "4e", 0.0442, 0.5738, 0.8178], ["H", "4e", 0.2699, 0.7183, 0.5158], ["H", "4e", 0.1929, 0.0386, 0.7411], ["H", "4e", 0.2364, 0.1797, 0.2003], ["H", "4e", 0.2449, 0.235, 0.0271], ["H", "4e", 0.3839, 0.5996, 0.6252], ["F", "4e", 0.2539, 0.5958, 0.9765], ["F", "4e", 0.3682, 0.1539, 0.4027], ["F", "4e", 0.4489, 0.066, 0.6905]], "relaxed_in": "r²SCAN+rVV10", "starting_structure": "a measured one from the Crystallography Open Database"}, "ground_state": {"method": "r²SCAN+rVV10", "program": "dft", "energy_above_hull_meV_per_atom": 6, "magnetic_order": "none"}, "notes_on_the_results": {"on_the_method": {"known_error": "We have no test on crystals of molecules or on bands as narrow as its holes', whose masses depend strongly on the functional, and whose real carriers often hop as small polarons."}}, "run_times": {"this_property": ["r²SCAN+rVV10 single point with band energies, 5 runs (52 atoms, 24 k-points): from 17 s (bands at 40 k-points) to 95 s (bands at 320 k-points) on 16 vCPUs (Intel Xeon), summing to 4.4 min.", "BoltzTraP2, band interpolation and Boltzmann transport (52 atoms, 9 bands, 397 irreducible k-points): 6 s on 4 vCPUs (AMD EPYC).", "Together these used 71 vCPU-minutes."]}}